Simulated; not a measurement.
{"title": "Ag dissolved in ZrB₂", "series": ["Ag in conducting borides, oxides and phosphides, between the sites", "Ag in conducting borides, oxides and phosphides, on a metal's site", "Ag in conducting borides, oxides and phosphides, on a non-metal's site", "Guests in ZrB₂, between the sites", "Guests in ZrB₂, on the B site", "Guests in ZrB₂, on the Zr site"], "method": "Plane-wave PAW DFT in our DFT code, in a neutral periodic cell of the ideal crystal, of fixed size, at 0 K, with no zero-point energy or spin–orbit coupling. The learned potential PET-OMat-S 1.0 proposed starting structures, and gives none of the values. r²SCAN relaxed them with quicker settings: a 2×2×2 k-mesh, a smearing of 0.2 eV, coarser grids, larger cores for a host's late metals, and plane waves that fade out around 390 eV. r²SCAN's energies are single points at those structures, on a 5×5×5 mesh (interpolated from a coarser one) with that cutoff at 450 eV and a search for lower electronic and magnetic states, and are extrapolated from a smearing of 0.1 eV to none. PBEsol, RPBE and optB86b-vdW gave single points on the coarse mesh, with spin only where r²SCAN has moments and with those structures stretched to each one's own lattice, and take r²SCAN's correction for the mesh.", "definitions": "A solution energy is that of putting one guest atom in the crystal, and is positive where that costs energy. The guest comes from face-centred cubic Ag. A removed host atom goes to a reservoir at either of two limits. Each is where the host meets that pure element (hexagonal close-packed Zr; α-rhombohedral B) or, if that comes first, where the other element's vacancies cost nothing. Each method has its own limits, which are named as in r²SCAN. These are outer bounds, which ignore antisites, the host's other compounds and any that the guest would form. A relaxation volume is by how much the defect would swell the crystal at a fixed shape (which the bulk modulus also assumes), from the cell's pressure. The strain energy is roughly what that swelling would take off the solution energy, and hasn't been taken off. A route's highest saddle includes the making of any vacancy, and so is its activation energy in equilibrium, along its easiest direction. Routes and sites that aren't listed aren't compared, and may be lower.", "known_errors": "These solution energies haven't been checked against measurements. Interstitials' barriers in compounds haven't been checked against measurements. In compounds, activation energies were on average 51% off the measured ones, and 9 of 10 were too high. That misses our mark for the values. In tests, a final mesh 1.6 times as dense moved 9 solution energies by 0.03 eV on average (0.9% of their size, and 0.06 eV at most). Cells of twice the size moved 15 solution energies by 0.05 eV on average (1.4% of their size, and 0.19 eV at most). VASP in our DFT code's place moved 9 solution energies by 0.01 eV on average (0.3% of their size, and 0.03 eV at most).", "doubts": ["Some of these results are doubtful; see the notes after them."], "host": {"name": "ZrB₂", "structure": "AlB₂ type", "space_group": "P6/mmm (191)", "r²SCAN lattice constants, Å": [3.168, 3.168, 3.551], "r²SCAN bulk modulus, GPa": 243, "supercell": "192 sites, at least 12.67 Å from their images", "formation energy, eV per atom": {"r²SCAN": -1.07, "PBEsol": -1.08, "RPBE": -1.0, "optB86b-vdW": -1.05}, "r²SCAN mean Bader charges, e": {"Zr": 1.65, "B": -0.83}, "r²SCAN chemical potentials, in eV from the pure elements'": {"Zr-rich": {"Zr": 0.0, "B": -1.6}, "B-rich": {"Zr": -3.2, "B": 0.0}}}, "sites": {"on the Zr site": {"solution energy, eV": {"against pure Zr": {"r²SCAN": 5.96, "PBEsol": 5.94, "RPBE": 5.72, "optB86b-vdW": 5.83}, "Zr-rich": {"r²SCAN": 5.96, "PBEsol": 5.94, "RPBE": 5.72, "optB86b-vdW": 5.83}, "B-rich": {"r²SCAN": 2.76, "PBEsol": 2.7, "RPBE": 2.73, "optB86b-vdW": 2.68}}, "agreement": "r²SCAN, PBEsol, RPBE and optB86b-vdW put its value against pure Zr from 5.72 to 5.96 eV, a spread of 4% of r²SCAN's value.", "in r²SCAN": {"guest's nearest atoms' distances, Å": {"B": [2.57, 2.57, 2.57, 2.58, 2.58, 2.58, 2.58, 2.58, 2.58, 2.58, 2.58, 2.58], "Zr": [3.14, 3.14, 3.14, 3.14, 3.15, 3.15]}, "guest's Bader charge, e": 0.27, "guest's Bader volume, Å³": 14.0, "guest's moment, μB": 0.0, "relaxation volume, Å³": 0.9, "those distances in the perfect crystal, Å": {"B": [2.55, 2.55, 2.55, 2.55, 2.55, 2.55, 2.55, 2.55, 2.55, 2.55, 2.55, 2.55], "Zr": [3.17, 3.17, 3.17, 3.17, 3.17, 3.17]}, "guest's distance from the site, Å": 0.01, "largest move of a host atom, Å": 0.04, "strain energy of the fixed cell, eV": 0.0, "atoms around the guest (x y z from it, Å)": "B -1.58 -0.91 1.81; B 0.00 -1.83 1.81; B -1.58 0.92 1.81; B 0.00 1.84 1.81; B -1.58 -0.91 -1.82; B 0.00 -1.83 -1.82; B 1.59 -0.91 1.81; B 1.59 0.92 1.81; B -1.58 0.92 -1.82; B 0.00 1.83 -1.81; B 1.59 -0.91 -1.82; B 1.59 0.92 -1.81; Zr -1.57 -2.72 0.00; Zr -3.14 0.00 0.00; Zr 1.57 -2.72 0.00; Zr -1.57 2.73 0.00; Zr 1.57 2.72 0.00; Zr 3.15 0.01 0.00"}}, "on the B site": {"solution energy, eV": {"against pure B": {"r²SCAN": 5.55, "PBEsol": 5.46, "RPBE": 5.54, "optB86b-vdW": 5.49}, "Zr-rich": {"r²SCAN": 3.95, "PBEsol": 3.83, "RPBE": 4.04, "optB86b-vdW": 3.91}, "B-rich": {"r²SCAN": 5.55, "PBEsol": 5.46, "RPBE": 5.54, "optB86b-vdW": 5.49}}, "agreement": "r²SCAN, PBEsol, RPBE and optB86b-vdW put its value against pure B from 5.46 to 5.55 eV, a spread of 2% of r²SCAN's value.", "in r²SCAN": {"guest's nearest atoms' distances, Å": {"B": [2.07, 2.07, 2.07], "Zr": [2.65, 2.65, 2.65, 2.65, 2.65, 2.65]}, "guest's Bader charge, e": -1.08, "guest's Bader volume, Å³": 15.8, "guest's moment, μB": 0.0, "relaxation volume, Å³": 16.5, "those distances in the perfect crystal, Å": {"B": [1.83, 1.83, 1.83]}, "guest's distance from the site, Å": 0.0, "largest move of a host atom, Å": 0.24, "strain energy of the fixed cell, eV": 0.1, "atoms around the guest (x y z from it, Å)": "B -1.80 1.03 0.00; B 1.79 1.04 0.00; B 0.00 -2.07 0.00; Zr 1.65 -0.95 1.85; Zr 0.00 1.90 -1.85; Zr 0.00 1.90 1.85; Zr 1.65 -0.95 -1.85; Zr -1.65 -0.95 1.85; Zr -1.65 -0.95 -1.85; B -1.62 2.77 0.00; B 3.21 0.02 0.00; B 1.59 -2.79 0.00; B 1.62 2.78 0.00; B -3.22 0.02 0.00; B -1.59 -2.79 0.00"}}, "added, as an interstitial": {"solution energy, eV": {"r²SCAN": 9.64, "PBEsol": 9.62, "RPBE": 9.48, "optB86b-vdW": 9.48}, "agreement": "r²SCAN, PBEsol, RPBE and optB86b-vdW put it from 9.48 to 9.64 eV, a spread of 2% of r²SCAN's value.", "in r²SCAN": {"form": "The guest is on a site of B, 0.05 Å from its centre. Empty or shared site: B (1.8 Å from the guest). An atom of B (2.1 Å from the guest) lies off the sites, 1.44 Å from an atom of B. An atom of B (2.1 Å from the guest) lies off the sites, 1.44 Å from an atom of B.", "guest's nearest atoms' distances, Å": {"B": [2.09, 2.09, 2.11, 2.11], "Zr": [2.67, 2.67, 2.69, 2.69, 2.69, 2.69]}, "guest's moment, μB": 0.0, "relaxation volume, Å³": 28.7, "atoms around the guest (x y z from it, Å)": "B -0.02 2.09 0.00; B -1.82 -1.02 0.00; B 1.36 -1.62 0.00; B 2.08 -0.37 0.00; Zr -1.67 0.97 -1.85; Zr -1.67 0.97 1.85; Zr -0.10 -1.93 -1.88; Zr 1.62 1.05 1.88; Zr 1.62 1.05 -1.88; Zr -0.10 -1.93 1.88; B -1.62 2.81 0.00; B -3.24 0.00 0.00; B 1.57 2.85 0.00; B -1.69 -2.78 0.00; B 1.45 -3.12 0.00; B 3.43 0.31 0.00", "strain energy of the fixed cell, eV": 0.32}}}, "compared": {"Zr-rich": {"lowest of these sites": {"r²SCAN": "B site", "PBEsol": "B site", "RPBE": "B site", "optB86b-vdW": "B site"}, "each route's highest saddle over the guest on its lowest site, eV": {"as an interstitial": {"r²SCAN": 9.63, "PBEsol": 9.52, "RPBE": 9.29, "optB86b-vdW": 9.4}, "by Zr vacancies": {"r²SCAN": 11.85, "PBEsol": 12.58, "RPBE": 11.2, "optB86b-vdW": 11.94}}, "lowest of these routes": {"r²SCAN": "as an interstitial", "PBEsol": "as an interstitial", "RPBE": "as an interstitial", "optB86b-vdW": "as an interstitial"}}, "B-rich": {"lowest of these sites": {"r²SCAN": "Zr site", "PBEsol": "Zr site", "RPBE": "Zr site", "optB86b-vdW": "Zr site"}, "each route's highest saddle over the guest on its lowest site, eV": {"as an interstitial": {"r²SCAN": 10.82, "PBEsol": 10.66, "RPBE": 10.61, "optB86b-vdW": 10.64}, "by Zr vacancies": {"r²SCAN": 6.65, "PBEsol": 7.23, "RPBE": 6.54, "optB86b-vdW": 6.86}}, "lowest of these routes": {"r²SCAN": "by Zr vacancies", "PBEsol": "by Zr vacancies", "RPBE": "by Zr vacancies", "optB86b-vdW": "by Zr vacancies"}}}, "notes_on_the_results": {"doubts": ["In r²SCAN the guest and a vacancy on the Zr sites still repel by 0.35 eV when 5.49 Å apart. If that comes from the cell's size, that site's solution, binding and activation energies are off by up to as much.", "The route as an interstitial has doubts, which its own record lists.", "The route by Zr vacancies has doubts, which its own record lists."]}, "run_times": ["r²SCAN relaxation of the perfect supercell, in our DFT code (192 atoms): 78 s on 16 vCPUs (AMD EPYC).", "r²SCAN single points at the full cutoff, on the fine mesh with a search for lower electronic states, and on the coarse mesh, in our DFT code, 3 runs (192 atoms): 702 to 1,881 s each on 16 vCPUs (AMD EPYC, AMD EPYC 9755).", "single points in PBEsol, RPBE, optB86b-vdW, in our DFT code, 3 runs (192 atoms): 159 to 477 s each on 8 vCPUs (AMD EPYC, Intel Xeon).", "relaxations of a reference crystal or molecule in each functional, in our DFT code, 8 runs (1 to 36 atoms): 7 to 37 s each on 8 vCPUs (AMD EPYC, Intel Xeon).", "a search for single sites' forms with the learned potential PET-OMat-S 1.0, which only proposes structures, 2 runs (192 atoms): 98 to 102 s each on 4 vCPUs (AMD EPYC).", "r²SCAN relaxations of one site, in our DFT code, 2 runs (192 atoms): 80 to 100 s each on 8 vCPUs (AMD EPYC).", "a search for forms and paths with the learned potential PET-OMat-S 1.0, which only proposes structures (193 atoms): 4,847 s on 8 vCPUs (AMD EPYC).", "a stretch of the search for the lowest path, which is many r²SCAN relaxations and elastic bands, in our DFT code, 11 runs (193 atoms): 2,712 to 4,826 s each on 16 vCPUs (AMD EPYC, AMD EPYC 9755, Intel Xeon).", "a stretch of the search for the lowest path, which is many r²SCAN relaxations and elastic bands, in our DFT code, 2 runs (193 atoms): 52 to 1,903 s each on one H100.", "a search for forms and paths with the learned potential PET-MAD-S 1.6, which only proposes structures (193 atoms): 14,583 s on 8 vCPUs (AMD EPYC).", "r²SCAN single points at the full cutoff, on the fine mesh with a search for lower electronic states, and on the coarse mesh, in our DFT code, 4 runs (193 atoms): 38 to 47 s each on one H100.", "single points in PBEsol, RPBE, optB86b-vdW, in our DFT code (193 atoms): 26 s on one H100.", "single points in HSE06, in our DFT code (193 atoms): 64 s on one H100."]}